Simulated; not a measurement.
{"formula": "BeO", "space_group": "P6_3mc", "property": "a dopant's or impurity's charge states, levels and formation energy", "of": {"defect": "interstitial P"}, "series": ["Guests between the atoms in BeO (P6_3mc)", "P between the atoms in different crystals"], "results": {"r²SCAN": {"method": {"name": "r²SCAN supercell at one k-point, searched from several starting structures in PBEsol, corrected for its size, and set against HSE06's band edges, with the energies of the states that are stable or nearly so from a larger supercell of 224 atoms", "program": "VASP 6.6.1 for the supercells and the alignment of the band edges, and our DFT code for the host's permittivities, gap in HSE06 and competing phases, with our own scripts for the search, the relaxations and the size correction", "known_error": "As it's run here, against 10 measured levels of interstitials (all in Si or Ge), this method was 0.08 eV off on average, or 7% of the gap (18% at worst), where guessing mid-gap is 27% off. Any that it didn't find in the gap (2) count as at its edge. That passed our mark. The tests of the method as it's run here weren't blind: the calculation, and our rules for which values count, were refined after results on those cases had been seen, though nothing was fitted to them. Formation energies were checked only for 8 interstitial 3d metals in Si, and were 0.43 eV (16%) from measured ones on average, and mostly too low.", "formation_energies": "They are VASP's, all lowered by 0.04 eV, which is our DFT code's difference from it on single points at a charge of 0, each with its own elements. That is because VASP's PAW files here are lighter. At a charge of −3 the shifted energy still lies about 0.11 eV above our DFT code's."}, "values": {"host_band_gap_in_HSE06_eV": 9.56, "stable_charges": null, "transition_levels": [{"charges": "+5/+3", "above_valence_band_eV": null, "below_conduction_band_eV": null}, {"charges": "+3/+1", "above_valence_band_eV": 3.8, "below_conduction_band_eV": 5.77}, {"charges": "+1/0", "above_valence_band_eV": 4.28, "below_conduction_band_eV": 5.29}, {"charges": "0/-1", "above_valence_band_eV": 5.79, "below_conduction_band_eV": 3.77}, {"charges": "-1/-3", "above_valence_band_eV": 6.81, "below_conduction_band_eV": 2.75}], "formation_energy_with_fermi_level_at_valence_band_top_eV": {"+5": null, "+3": -0.47, "+2": 3.42, "+1": 7.13, "0": 11.41, "-1": 17.2, "-3": 30.83}, "formation_energy_with_fermi_level_in_mid_gap_eV": 11.41, "growth_for_these_energies": {"favours_the_defect": "most", "chemical_potentials_from_elements_at_0_K_eV": {"P": 0.0}, "in_equilibrium_with": ["elemental P"]}, "unpaired_electrons": {"+5": 0, "+3": 0, "+1": 0, "0": 1, "-1": 0, "-3": 0}, "capture_of_a_carrier": {"charge_before": 1, "captures": "electron", "zero_phonon_line_eV": 5.29, "relaxation_energy_eV": 3.78, "mean_phonon_energy_meV": 63, "huang_rhys_factor": 60.1, "classical_barrier_to_nonradiative_capture_eV": 0.15, "emission_peak_if_radiative_eV": 1.5, "emission_width_at_300_K_eV": 1.25}}, "bader_charges": {"method": "Bader's partition of r²SCAN's density in our DFT code, on VASP's structures and spins, in units of e. They are usually much smaller than formal charges.", "by_the_cell's_charge": {"+5": {"guest": 3.9, "nearest_neighbours": [{"element": "O", "count": 4, "mean_charge": -1.66, "in_the_perfect_crystal": -1.76}]}, "+3": {"guest": 2.32, "nearest_neighbours": [{"element": "O", "count": 3, "mean_charge": -1.67, "in_the_perfect_crystal": -1.76}]}, "+1": {"guest": 0.68, "nearest_neighbours": [{"element": "Be", "count": 1, "mean_charge": 1.71, "in_the_perfect_crystal": 1.76}, {"element": "O", "count": 2, "mean_charge": -1.68, "in_the_perfect_crystal": -1.76}]}, "0": {"guest": -0.04, "nearest_neighbours": [{"element": "Be", "count": 2, "mean_charge": 1.72, "in_the_perfect_crystal": 1.76}, {"element": "O", "count": 1, "mean_charge": -1.73, "in_the_perfect_crystal": -1.76}]}, "−1": {"guest": -0.78, "nearest_neighbours": [{"element": "Be", "count": 3, "mean_charge": 1.71, "in_the_perfect_crystal": 1.76}, {"element": "O", "count": 1, "mean_charge": -1.72, "in_the_perfect_crystal": -1.76}]}, "−3": {"guest": -2.33, "nearest_neighbours": [{"element": "Be", "count": 4, "mean_charge": 1.71, "in_the_perfect_crystal": 1.76}]}}}, "second_code": {"method": "Our DFT code repeated the stable states in r²SCAN as single points on VASP's structures and spins, with its own PAW files and its own energies of the elements. It then searched each for a lower electronic state, with the spin free and the atoms held. The structures, the band edges, any change in a larger supercell and any hydrogen-like estimate are taken from the first calculation, so those aren't checked.", "levels_above_valence_band": {"(+3/+1)": {"VASP_eV": 3.8, "dft_eV": 3.77, "difference_as_percent_of_the_gap": -0.3}, "(+1/0)": {"VASP_eV": 4.28, "dft_eV": 4.28, "difference_as_percent_of_the_gap": 0.0}, "(0/−1)": {"VASP_eV": 5.79, "dft_eV": 5.77, "difference_as_percent_of_the_gap": -0.3}, "(−1/−3)": {"VASP_eV": 6.81, "dft_eV": 6.77, "difference_as_percent_of_the_gap": -0.4}}, "formation_energy_from_the_elements_in_mid_gap": {"VASP_eV": 11.45, "dft_eV": 11.41, "difference_as_percent": -0.3}, "search_by_charge": {"+5": "It found no state more than 0.05 eV lower.", "+3": "It found no state more than 0.05 eV lower.", "+1": "It found no state more than 0.05 eV lower.", "0": "It found no state more than 0.05 eV lower.", "−1": "It found no state more than 0.05 eV lower.", "−3": "It found no state more than 0.05 eV lower."}}, "g0w0": {"method": "Our DFT code ran G₀W₀ from r²SCAN, without spin–orbit coupling, on the host's own cell, with a k-mesh of 5×5×3, and on the defect's closed shells, with the supercell's 104 sites and one k-point. A closed shell's quasiparticle gives the level with the atoms held, and our own code corrects that for the cell's size, taking its charge as a point. VASP's energy of the relaxation that follows is added where an electron leaves, and subtracted where one arrives. A level that takes several electrons at once is the mean of its steps. These levels weren't converged in the cell's size or checked against measurements, and a d or f level can depend strongly on the functional from which G₀W₀ starts.", "host's_gap_eV": 11.27, "levels": {"(+3/+1)": {"r²SCAN's_level_as_percent_of_HSE06's_gap": 40, "G₀W₀'s_level_above_its_valence_band_eV": 4.57, "as_percent_of_its_gap": 41, "steps": [{"from_charge": 3, "to_charge": 2, "G₀W₀'s_level_with_the_atoms_held_eV": 7.98, "r²SCAN's_relaxation_energy_eV": 2.93, "change_in_a_larger_supercell_eV": -0.26}, {"from_charge": 1, "to_charge": 2, "G₀W₀'s_level_with_the_atoms_held_eV": 2.9, "r²SCAN's_relaxation_energy_eV": 1.38, "change_in_a_larger_supercell_eV": 0.06}]}, "(+1/0)": {"r²SCAN's_level_as_percent_of_HSE06's_gap": 45, "G₀W₀'s_level_above_its_valence_band_eV": 5.21, "as_percent_of_its_gap": 46, "steps": [{"from_charge": 1, "to_charge": 0, "G₀W₀'s_level_with_the_atoms_held_eV": 9.09, "r²SCAN's_relaxation_energy_eV": 3.78, "further_fall_to_the_orientation_as_found_eV": 0.06, "note": "That relaxation is to the final state as relaxed again from its copy nearest the initial structure. The further fall is probably an artefact of this supercell and its k-point. It enters the level as a relaxation does, since the larger supercell's change counts from the orientation as found.", "change_in_a_larger_supercell_eV": -0.04}]}, "(0/−1)": {"r²SCAN's_level_as_percent_of_HSE06's_gap": 61, "G₀W₀'s_level_above_its_valence_band_eV": 6.54, "as_percent_of_its_gap": 58, "steps": [{"from_charge": -1, "to_charge": 0, "G₀W₀'s_level_with_the_atoms_held_eV": 4.19, "r²SCAN's_relaxation_energy_eV": 2.4, "change_in_a_larger_supercell_eV": -0.05}]}, "(−1/−3)": {"r²SCAN's_level_as_percent_of_HSE06's_gap": 71, "G₀W₀'s_level_above_its_valence_band_eV": 7.71, "as_percent_of_its_gap": 68, "steps": [{"from_charge": -1, "to_charge": -2, "G₀W₀'s_level_with_the_atoms_held_eV": 11.23, "change_in_a_larger_supercell_eV": -0.3}, {"from_charge": -3, "to_charge": -2, "G₀W₀'s_level_with_the_atoms_held_eV": 5.2, "change_in_a_larger_supercell_eV": -0.01}]}}}}, "HSE06": {"method": {"name": "HSE06 supercell at one k-point, with the atoms relaxed from where r²SCAN left them after a search in PBEsol, and corrected for its size, with r²SCAN's changes of energy in a larger supercell of 224 atoms", "program": "Our DFT code, after the semilocal runs in VASP 6.6.1, with our own scripts for the search, the relaxations and the size correction", "known_error": "As it's run here, against 9 measured levels of interstitials (all in Si or Ge), this method was 0.13 eV off on average, or 12% of the gap (28% at worst), where guessing mid-gap is 26% off. Any that it didn't find in the gap (2) count as at its edge. That missed our pass mark, since it lacked over a fifth of the levels. It gave no value for 1 more. The tests of the method as it's run here weren't blind: the calculation, and our rules for which values count, were refined after results on those cases had been seen, though nothing was fitted to them."}, "values": {"host_band_gap_eV": 9.56, "stable_charges": null, "transition_levels": [{"charges": "+5/+3", "above_valence_band_eV": null, "below_conduction_band_eV": null}, {"charges": "+3/+1", "above_valence_band_eV": 3.7, "below_conduction_band_eV": 5.87}, {"charges": "+1/0", "above_valence_band_eV": 4.26, "below_conduction_band_eV": 5.3}, {"charges": "0/-1", "above_valence_band_eV": 5.6, "below_conduction_band_eV": 3.97}, {"charges": "-1/-3", "above_valence_band_eV": 6.67, "below_conduction_band_eV": 2.89}], "capture_of_a_carrier": {"charge_before": 1, "captures": "electron", "zero_phonon_line_eV": 5.3, "relaxation_energy_eV": 3.92, "mean_phonon_energy_meV": 60, "huang_rhys_factor": 65.5, "classical_barrier_to_nonradiative_capture_eV": 0.12, "emission_peak_if_radiative_eV": 1.39, "emission_width_at_300_K_eV": 1.26}}, "second_code": {"method": "For a random sample, VASP repeated this study in HSE06 with its own PAW files, from the same structures of r²SCAN's, which it relaxed. It shares the host's gap, the step from the supercell's k-point to the valence-band top, the permittivity and r²SCAN's changes in a larger supercell. It tried only the spins that r²SCAN had, and made no search for a lower state.", "levels_above_valence_band": {"(+3/+1)": {"dft_eV": 3.7, "VASP_eV": 3.71, "difference_as_percent_of_the_gap": 0.1}, "(+1/0)": {"dft_eV": 4.26, "VASP_eV": 4.27, "difference_as_percent_of_the_gap": 0.1}, "(0/−1)": {"dft_eV": 5.6, "VASP_eV": 5.62, "difference_as_percent_of_the_gap": 0.2}, "(−1/−3)": {"dft_eV": 6.67, "VASP_eV": 6.73, "difference_as_percent_of_the_gap": 0.6}}}}, "DD-RSH-CAM": {"method": {"name": "DD-RSH-CAM supercell at one k-point, with the atoms relaxed from where r²SCAN left them after a search in PBEsol, and corrected for its size, with r²SCAN's changes of energy in a larger supercell of 224 atoms", "program": "Our DFT code, after the semilocal runs in VASP 6.6.1, with our own scripts for the search, the relaxations and the size correction", "known_error": "As it's run here, against 9 measured levels of interstitials (all in Si or Ge), this method was 0.23 eV off on average, or 20% of the gap (54% at worst), and mostly too high, where guessing mid-gap is 26% off. Any that it didn't find in the gap (2) count as at its edge. That missed our pass mark, since it lacked over a fifth of the levels. It gave no value for 1 more. The tests of the method as it's run here weren't blind: the calculation, and our rules for which values count, were refined after results on those cases had been seen, though nothing was fitted to them."}, "values": {"host_band_gap_eV": 11.66, "stable_charges": null, "transition_levels": [{"charges": "+5/+3", "above_valence_band_eV": null, "below_conduction_band_eV": null}, {"charges": "+3/+1", "above_valence_band_eV": 5.18, "below_conduction_band_eV": 6.48}, {"charges": "+1/0", "above_valence_band_eV": 5.63, "below_conduction_band_eV": 6.03}, {"charges": "0/-1", "above_valence_band_eV": 7.01, "below_conduction_band_eV": 4.65}, {"charges": "-1/-3", "above_valence_band_eV": 8.05, "below_conduction_band_eV": 3.62}]}, "second_code": {"method": "For a random sample, VASP repeated this study in DD-RSH-CAM with its own PAW files, from the same structures of r²SCAN's, which it relaxed. It shares the host's gap, the step from the supercell's k-point to the valence-band top, the permittivity and r²SCAN's changes in a larger supercell. It tried only the spins that r²SCAN had, and made no search for a lower state.", "levels_above_valence_band": {"(+3/+1)": {"dft_eV": 5.18, "VASP_eV": 5.17, "difference_as_percent_of_the_gap": -0.1}, "(+1/0)": {"dft_eV": 5.63, "VASP_eV": 5.6, "difference_as_percent_of_the_gap": -0.3}, "(0/−1)": {"dft_eV": 7.01, "VASP_eV": 7.01, "difference_as_percent_of_the_gap": 0.0}, "(−1/−3)": {"dft_eV": 8.05, "VASP_eV": 8.1, "difference_as_percent_of_the_gap": 0.4}}}}}, "formation_energy_from_the_elements_in_mid_gap": {"about": "The guest comes from its element at 0 K, and any atom that it replaces returns to its own, so no compound limits their chemical potentials. The Fermi level is in the middle of HSE06's gap, and each method has its own lowest charge there. The elements have r²SCAN's structures and magnetic orders in each method, but for weak moments and moves worth under 0.05 eV, and any change that r²SCAN found in a larger supercell is added in each. Unless it's noted otherwise, the r²SCAN and rev-vdW-DF2 values are VASP's, shifted by our DFT code's difference from it on single points in r²SCAN. The HSE06 value comes from the same code and supercells as its levels, with no dispersion forces. The rev-vdW-DF2 value comes from single points in VASP on r²SCAN's structures and spins, at each charge within 0.5 eV of the lowest in r²SCAN. HSE06's and rev-vdW-DF2's formation energies haven't been checked against measurements.", "r²SCAN": {"program": "VASP, shifted towards our DFT code", "charge": 0, "energy_eV": 11.41}, "HSE06": {"no_value": "It isn't settled in this method."}, "rev-vdW-DF2": {"program": "VASP, shifted towards our DFT code", "charge": 0, "energy_eV": 11.26}, "agreement": {"on_the_sign": "they agree", "spread_eV": 0.15, "spread_as_percent_of_the_mean_size": 1}}, "explaining_quantities": {"about": "These are for the first supercell, and the charges that came out stable, except those whose energy is only an estimate. Each functional relaxes from the last one's structure, and stops once it's predicted to gain under 8 meV more (16 in r²SCAN, after its first step), so distances may be a few hundredths of an Å off its own minimum, or still the last one's. One k-point can split bonds that should be equal, by as much as 6% for a soft centre in a narrow gap, and so a splitting of that size doesn't show a real distortion. A guest's move off its site may be false too. Orbitals are Kohn–Sham ones at the supercell's one k-point, which misses the band edges, and count from that functional's own valence-band top with no correction for the cell's charge, so they aren't transition levels. The nearest atoms needn't all be bonded.", "host_band_edges_on_r²SCAN's_structure_with_the_mean_potentials_aligned": {"r²SCAN": {"valence_band_top_eV": 0.0, "conduction_band_bottom_eV": 8.57}, "HSE06": {"valence_band_top_eV": -0.89, "conduction_band_bottom_eV": 8.67}}, "host_static_permittivity_in_r²SCAN_principal_values": [6.7, 6.7, 7.5], "r²SCAN": {"moments_and_shares": "within VASP's atomic spheres", "by_charge": {"+5": {"is_settled": false, "nearest_atoms_Å": {"O": [1.54, 1.55, 1.55, 1.57]}, "largest_move_of_a_host_atom_Å": 2.77, "the_cell's_moment_μB": 0, "highest_filled_orbital": {"eV": -0.32, "percent_on_the_guest": 0}, "lowest_empty_orbital": {"eV": 7.3, "percent_on_the_guest": 11}}, "+3": {"is_settled": false, "nearest_atoms_Å": {"O": [1.62, 1.66, 1.66, 2.35]}, "largest_move_of_a_host_atom_Å": 2.75, "the_cell's_moment_μB": 0, "highest_filled_orbital": {"eV": 2.33, "percent_on_the_guest": 34}, "lowest_empty_orbital": {"eV": 6.78, "percent_on_the_guest": 39}}, "+1": {"is_settled": false, "nearest_atoms_Å": {"O": [1.66, 1.71], "Be": [1.87, 2.22]}, "largest_move_of_a_host_atom_Å": 1.23, "the_cell's_moment_μB": 0, "highest_filled_orbital": {"eV": 3.15, "percent_on_the_guest": 43}, "lowest_empty_orbital": {"eV": 6.81, "percent_on_the_guest": 40}}, "0": {"is_settled": false, "nearest_atoms_Å": {"O": [1.59, 2.29], "Be": [1.89, 1.9]}, "largest_move_of_a_host_atom_Å": 1.03, "the_cell's_moment_μB": 1, "moment_on_the_guest_μB": 0.38, "highest_filled_orbital": {"eV": 3.31, "percent_on_the_guest": 52}, "lowest_empty_orbital": {"eV": 5.26, "percent_on_the_guest": 54}}, "-1": {"is_settled": false, "nearest_atoms_Å": {"O": [1.62], "Be": [1.92, 1.92, 1.93]}, "largest_move_of_a_host_atom_Å": 1.54, "the_cell's_moment_μB": 0, "highest_filled_orbital": {"eV": 3.29, "percent_on_the_guest": 34}, "lowest_empty_orbital": {"eV": 7.85, "percent_on_the_guest": 24}}}}, "HSE06": {"moments_and_shares": "Hirshfeld's and Voronoi's, in our DFT code", "by_charge": {"+5": {"is_settled": false, "nearest_atoms_Å": {"O": [1.54, 1.54, 1.54, 1.56]}, "largest_move_of_a_host_atom_Å": 2.77, "the_cell's_moment_μB": 0, "highest_filled_orbital": {"eV": -0.33, "percent_on_the_guest": 0}, "lowest_empty_orbital": {"eV": 8.3, "percent_on_the_guest": 8}}, "+3": {"is_settled": false, "nearest_atoms_Å": {"O": [1.61, 1.66, 1.66, 2.36]}, "largest_move_of_a_host_atom_Å": 2.75, "the_cell's_moment_μB": 0, "highest_filled_orbital": {"eV": 2.44, "percent_on_the_guest": 39}, "lowest_empty_orbital": {"eV": 7.93, "percent_on_the_guest": 39}}, "+1": {"is_settled": false, "nearest_atoms_Å": {"O": [1.66, 1.69], "Be": [1.86, 2.22]}, "largest_move_of_a_host_atom_Å": 1.23, "the_cell's_moment_μB": 0, "highest_filled_orbital": {"eV": 3.38, "percent_on_the_guest": 42}, "lowest_empty_orbital": {"eV": 8.14, "percent_on_the_guest": 36}}, "0": {"is_settled": false, "nearest_atoms_Å": {"O": [1.59, 2.28], "Be": [1.9, 1.91]}, "largest_move_of_a_host_atom_Å": 1.02, "the_cell's_moment_μB": 1, "moment_on_the_guest_μB": 0.53, "highest_filled_orbital": {"eV": 3.65, "percent_on_the_guest": 52}, "lowest_empty_orbital": {"eV": 6.27, "percent_on_the_guest": 51}}, "-1": {"is_settled": false, "nearest_atoms_Å": {"O": [1.62], "Be": [1.93, 1.93, 1.96]}, "largest_move_of_a_host_atom_Å": 1.53, "the_cell's_moment_μB": 0, "highest_filled_orbital": {"eV": 3.53, "percent_on_the_guest": 38}, "lowest_empty_orbital": {"eV": 9.1, "percent_on_the_guest": 30}}}}, "DD-RSH-CAM": {"moments_and_shares": "Hirshfeld's and Voronoi's, in our DFT code", "by_charge": {"+5": {"is_settled": false, "nearest_atoms_Å": {"O": [1.52, 1.53, 1.53, 1.54]}, "largest_move_of_a_host_atom_Å": 2.76, "the_cell's_moment_μB": 0, "highest_filled_orbital": {"eV": -0.37, "percent_on_the_guest": 0}, "lowest_empty_orbital": {"eV": 10.71, "percent_on_the_guest": 5}}, "+3": {"is_settled": false, "nearest_atoms_Å": {"O": [1.59, 1.63, 1.63, 2.4]}, "largest_move_of_a_host_atom_Å": 2.73, "the_cell's_moment_μB": 0, "highest_filled_orbital": {"eV": 2.92, "percent_on_the_guest": 43}, "lowest_empty_orbital": {"eV": 10.47, "percent_on_the_guest": 37}}, "+1": {"is_settled": false, "nearest_atoms_Å": {"O": [1.64, 1.67], "Be": [1.87, 2.21]}, "largest_move_of_a_host_atom_Å": 1.22, "the_cell's_moment_μB": 0, "highest_filled_orbital": {"eV": 3.9, "percent_on_the_guest": 43}, "lowest_empty_orbital": {"eV": 10.62, "percent_on_the_guest": 28}}, "0": {"is_settled": false, "nearest_atoms_Å": {"O": [1.57, 2.3], "Be": [1.91, 1.91]}, "largest_move_of_a_host_atom_Å": 1.02, "the_cell's_moment_μB": 1, "moment_on_the_guest_μB": 0.55, "highest_filled_orbital": {"eV": 4.1, "percent_on_the_guest": 54}, "lowest_empty_orbital": {"eV": 8.56, "percent_on_the_guest": 51}}, "-1": {"is_settled": false, "nearest_atoms_Å": {"O": [1.61], "Be": [1.93, 1.93, 1.95]}, "largest_move_of_a_host_atom_Å": 1.54, "the_cell's_moment_μB": 0, "highest_filled_orbital": {"eV": 3.94, "percent_on_the_guest": 41}, "lowest_empty_orbital": {"eV": 11.29, "percent_on_the_guest": 30}}}}}, "structure": {"host": {"relaxed_in": "r²SCAN", "relaxed_by": "our DFT code", "cell": {"a": 2.691, "c": 4.371}, "sites": [["Be", "2b", "1/3", "2/3", 0], ["O", "2b", "1/3", "2/3", 0.3777]], "starting_structure": "a measured one from the Crystallography Open Database"}, "defect_in_r²SCAN": {"supercell_vectors_Å": [[6.727, 6.991, 0.0], [-2.691, 9.321, 0.0], [4.036, 2.33, 8.741]], "the_16_nearest_atoms_from_the_guest_by_charge_Å": {"+5, not settled": [["O", 1.27, -0.73, -0.49], ["O", -1.28, -0.73, -0.48], ["O", 0.0, 1.47, -0.48], ["O", 0.0, 0.0, 1.57], ["O", 0.0, 0.01, -2.72], ["Be", -1.49, -0.95, 2.16], ["Be", 0.09, 1.77, 2.17], ["Be", -1.46, 2.4, 0.05], ["Be", 2.81, 0.07, 0.07], ["Be", -2.82, 0.07, 0.05], ["Be", 1.36, -0.78, -2.35], ["Be", -1.36, -0.79, -2.35], ["Be", 1.35, -2.49, 0.08], ["Be", -0.01, 1.58, -2.35], ["Be", -1.35, -2.5, 0.05], ["Be", 1.48, -0.87, 2.27]], "+3, not settled": [["O", 1.23, -0.72, -0.76], ["O", -1.41, -0.66, -0.58], ["O", -0.14, 1.55, -0.59], ["O", -0.41, 0.23, 2.3], ["Be", 2.62, 0.12, 0.04], ["Be", 1.12, -0.65, 2.29], ["Be", 1.21, -2.34, 0.05], ["Be", -1.48, -2.33, 0.03], ["Be", 1.27, 2.46, 0.03], ["O", -0.15, 0.08, -2.78], ["Be", 1.23, -0.71, -2.39], ["Be", -1.49, -0.7, -2.29], ["Be", -0.16, 1.63, -2.3], ["Be", -0.12, 1.79, 2.19], ["Be", -1.61, -0.79, 2.19], ["Be", -1.56, 2.45, 0.03]], "+1, not settled": [["O", 0.55, 0.27, 1.54], ["O", -0.97, 1.13, -0.84], ["Be", 1.33, -0.14, -1.3], ["Be", -0.71, -2.08, -0.31], ["Be", -2.21, 0.12, -0.28], ["O", 0.83, -1.74, -1.15], ["Be", -0.86, 1.04, 2.02], ["Be", 0.62, -1.49, 1.94], ["O", -2.13, 0.19, 1.39], ["O", -2.13, -1.4, -0.91], ["O", -0.73, -2.21, 1.39], ["Be", -0.74, 2.63, -0.3], ["O", 2.33, 1.02, -1.07], ["Be", -0.73, 0.98, -2.54], ["Be", 2.03, 1.0, 1.88], ["O", -0.72, 2.52, 1.35]], "0, not settled": [["O", -0.91, -0.52, 1.19], ["Be", -0.45, -0.26, -1.82], ["Be", 1.4, 0.8, 1.01], ["O", 1.12, 0.64, -1.89], ["Be", -0.43, -2.02, 1.14], ["Be", -1.97, 0.65, 1.14], ["O", 2.56, -0.19, 0.41], ["O", 1.14, 2.31, 0.41], ["O", -1.8, 0.62, -1.94], ["O", -0.37, -1.87, -1.94], ["Be", 2.41, -0.19, -1.25], ["O", -1.67, 2.11, 0.44], ["Be", 1.06, 2.18, -1.26], ["O", 0.97, -2.53, 0.43], ["O", 1.05, 0.61, 2.58], ["Be", -1.68, 2.1, -1.25]], "-1, not settled": [["O", 0.0, -1.0, -1.27], ["Be", 1.64, -0.83, 0.57], ["Be", -1.64, -0.82, 0.57], ["Be", -0.01, 1.91, 0.28], ["Be", 0.0, 0.02, -2.4], ["Be", 0.0, 0.04, 2.51], ["O", -0.01, 1.65, 1.97], ["O", 1.46, -0.75, 2.17], ["O", -1.46, -0.74, 2.18], ["O", 1.45, -2.32, -0.08], ["O", -1.47, -2.32, -0.08], ["O", -2.8, 0.08, -0.2], ["O", 2.81, 0.06, -0.2], ["O", 1.39, 2.51, -0.22], ["O", -1.39, 2.53, -0.22], ["O", 0.0, 1.65, -2.44]], "-3, not settled": [["Be", 1.57, -0.88, 0.61], ["Be", -1.61, -0.78, 0.68], ["Be", -0.01, 1.81, 0.62], ["Be", 0.01, 0.0, -1.94], ["Be", -0.01, 0.06, 2.62], ["O", 1.51, -2.34, 0.04], ["O", 1.42, -0.76, 2.27], ["O", 2.8, 0.04, -0.03], ["O", -1.69, -2.23, 0.18], ["O", -1.45, -0.71, -2.3], ["O", -1.44, -0.73, 2.31], ["O", 0.02, 1.61, -2.31], ["O", -1.37, 2.46, 0.02], ["O", -2.82, 0.09, -0.02], ["O", 1.37, 2.47, -0.01], ["O", -0.02, 1.7, 2.27]]}}}, "notes": {"on all the methods": ["Charges from +5 to −3 were calculated, in a supercell of 104 atoms whose images lie 9.7 Å apart. There, at one mean-value k-point, away from Γ, VASP relaxed 150 defect structures with PBEsol, and then, with r²SCAN, the best at each charge that the defect held. A relaxation stops, often at its first step in the second functional, once it is predicted to gain under 4 meV more in the first or 8 meV in the second (16 after its first step), and that gain is counted. One that runs out of steps may have up to 50 meV left. The size correction (after Kumagai and Oba) uses a static permittivity of 6.7 to 7.5 by axis. Of the structures in PBEsol, 84 began from random places, at charges of +5, +3, +2, +1, 0, −1 and −3, and one of these came to no usable end. Where PBEsol left other forms near the best there, the lowest few were relaxed in r²SCAN too. Last, 21 in PBEsol began from the best structure of a nearby charge, which led to a lower state at a charge of −2 and −3.", "Only its likeliest places and some random ones were calculated, so a lower one may have been missed.", "A guest that takes a host atom's site, and leaves that atom between the others, can count as this defect too, but the search often misses such forms. The values aren't compared with those of the two as separate defects, which may cost less.", "At a charge of +5 and +3 it has in effect taken one Be's site in the first supercell, so the atom without a site is the host's.", "At a charge of −1 and −3 it has in effect taken one O's site in the first supercell, so the atom without a site is the host's.", "Only the nearest neighbours are listed, so longer bonds may be left out.", "Every value leaves out spin–orbit coupling, which in r²SCAN hardly changes the host's gap.", "The host was relaxed with its symmetry kept. On a coarser k-mesh that both codes took, VASP's gap with the supercell's PAW files differs from our DFT code's in HSE06 by +0.000 eV (+0.0%), and in DD-RSH-CAM by −0.006 eV (−0.1%).", "DD-RSH-CAM's share of exact exchange comes from the electronic permittivity in r²SCAN, and wasn't made self-consistent. Fitted to the screening in the random-phase approximation on r²SCAN's bands, its inverse range is 1.55 Å⁻¹.", "The search can still miss a lower structure. In 91 settled defects of a random sample, twelve further random starting structures at each charge that they held lowered the least energy at some Fermi level by over 0.1 eV in 11, in r²SCAN's first supercell. The median of those falls was 0.4 eV (17% of the gap), and the largest 1.9 eV. Counting unstable charges too, 27 of 424 states fell by over 0.1 eV. This record's values include no such further random structures.", "At a charge of +1 and −1, the search's last stage replaced its earlier state, for a gain of under 0.5 eV. That earlier state could still be the lower in a larger supercell or a hybrid.", "To scale any error here, 0.1 eV is 1% of this crystal's gap in HSE06. The tests and other runs of ours that the methods' notes cite mostly used earlier builds of the programs."], "on r²SCAN": ["Aligned by the mean electrostatic potential, HSE06's valence-band top lies 0.89 eV below r²SCAN's, and its conduction-band bottom 0.10 eV above r²SCAN's, whose gap is 8.57 eV with the supercell's settings. Unless it is said below, a deep level stays put while those edges move, so its depth changes by that edge's shift.", "With r²SCAN, VASP also relaxed the states that are stable or nearly so in a larger supercell, of 224 atoms whose images lie 12.5 Å apart, and corrected them likewise. That changed their energies by +0.13 eV at +5, +0.17 eV at +4, +0.07 eV at +3, −0.19 eV at +2, −0.13 eV at +1, −0.17 eV at 0, −0.22 eV at −1, −0.52 eV at −2 and −0.53 eV at −3. The results include those changes, while the structures and the relaxation that follows a capture are the first cell's. Any other charge takes the change of the nearest one that was repeated. Counting from the valence-band top, the first cell alone gave (+5/+3) at 3.20 eV; (+3/+1) at 3.90 eV; (+1/0) at 4.32 eV; (0/−1) at 5.84 eV; (−1/−3) at 6.97 eV. Not all of that is settled. A still larger cell might move (−1/−3) and the formation energy by up to as much again, either way.", "The level (+3/+1) takes more than one electron at once, but there the charge +2 lies 0.08 eV higher, so near that a negative U isn't shown. The level (−1/−3) takes more than one electron at once (negative U), and there the charge −2 lies 0.90 eV higher with its hole self-trapped (and its self-interaction taken out).", "At a charge of 0, with one unpaired electron and 54% of the atoms' spin on one P, it has 1 O at 1.59 Å and 2 Be at 1.90 Å, and one O atom has moved 1.0 Å away from it. At a charge of +1, it has 2 O at 1.66 to 1.71 Å and 1 Be at 1.87 Å, and one Be atom has moved 1.2 Å away from it. At a charge of +3, it has 3 O at 1.62 to 1.66 Å, and one Be atom has moved 2.7 Å away from it.", "At a charge of +1 the defect can capture an electron from the conduction-band bottom, which frees 5.29 eV. The atoms then move, by 8.1 amu^½ Å in mass-weighted distance, and give 3.78 eV to phonons, so the emission peaks at 1.50 eV. Of that relaxation, 0.43 eV is the correction for the cell's size, mostly for the ions' polarisation beyond it. The motion and its forces are only those within the cell. By the forces that set off that motion, the phonons' mean energy is 63 meV, and so the Huang–Rhys factor is 60. That makes the band 1.15 eV wide at half its height in the cold, and 1.25 eV at 300 K. The two states' parabolas cross 0.15 eV up, which is the classical barrier to capture without light. Any error in HSE06's gap passes into these energies. The two charges' structures weren't found in matching places and orientations, and copies that are alike in the crystal can differ in energy in this supercell at its one k-point. So the final state was relaxed again from its copy nearest the initial structure, and ended 0.06 eV higher. The forces lead towards that copy, so the relaxation and distance above are to it. Stiff modes rule the phonons' mean energy, so the Huang–Rhys factor is a lower bound. In our tests of an earlier version of this method in GaN, emission peaks were 0.15 to 0.9 eV too low, or 4 to 26% of its gap.", "At a charge of +5 the search's last stage found a form 0.4 eV lower in PBEsol. It isn't counted, since it moved atoms too far out for this cell, may have distorted the crystal as a whole, or didn't settle in r²SCAN, so such a state isn't ruled out, and the energy and levels at that charge may be off by as much. At a charge of +5 the correction for the cell's size is 7.8 eV. It takes the charge as a point, and hasn't been tested here at so high a charge, so what rests on that state is less sure than usual.", "At a charge of +5 a lower form was found that couldn't be counted, so its energy and levels aren't settled.", "These numbers aren't settled, and are only for information. The charges that came out stable are +5, +3, +1, 0, −1 and −3. With the Fermi level at the valence-band top, the formation energy came out at −6.79 eV at a charge of +5 and −2.79 eV at +4. Counted from the valence-band top, the runs put the level (+5/+3) at 3.16 eV.", "With the Fermi level at the valence-band top, the formation energy is 24.91 eV at a charge of −2. By these runs that charge is never stable.", "With the Fermi level less than 0.16 eV above the valence-band top its energy is below zero, so it would form until it had pushed the Fermi level back.", "The size correction reaches 7.8 eV in the first supercell, so the energy at a charge of +5, +3, +2 and −3 is less sure. Its structure at a charge of +5 isn't described here, and may differ by bonds that are broken or made. HSE06 often makes so wide a gap too narrow, by a few tenths of an eV or, in the widest, by over 2 eV, so levels may lie further from one edge or both than is given, and one just inside the true gap may be missed. The edges' error also passes into the formation energies of charged states, and of those with a shallow or localised carrier.", "The chemical potentials rest on energies at 0 K in r²SCAN, by our DFT code, of the elements, the host and any competing phases, each relaxed within its symmetry and searched for lower magnetic states in small cells. Those phases were picked from lists of known and predicted crystals by earlier calculations and learned potentials' estimates, so one may have been missed. Unmeasured cells that seem to be only the host with a little of the guest weren't counted."], "on HSE06": ["Our DFT code then relaxed the perfect cell and ten of the defect's structures in HSE06, on the same lattice. The perfect cell's atoms hardly moved. The valence-band top and the gap of 9.56 eV are HSE06's by our DFT code for the crystal's own cell, whose atoms were relaxed likewise, but on a k-mesh and with its symmetry kept. That hardly changed the gap.", "The study in r²SCAN has these doubts. At a charge of +5 a lower form was found that couldn't be counted, so its energy and levels aren't settled. The hybrid started only from its structures, so a level beside a charge of +5 isn't settled here either.", "At each structure's end our DFT code searched for a lower electronic state, with the net spin free. The atoms were held in that search, so it can miss a state that is lower only once they have moved. For the states that count it found none more than 0.03 eV lower.", "With r²SCAN, VASP also relaxed the states that are stable or nearly so in a larger supercell, of 224 atoms whose images lie 12.5 Å apart, and corrected them likewise. That changed their energies by +0.13 eV at +5, +0.17 eV at +4, +0.07 eV at +3, −0.19 eV at +2, −0.13 eV at +1, −0.17 eV at 0, −0.22 eV at −1, −0.52 eV at −2 and −0.53 eV at −3. HSE06 wasn't run in that cell, and its energies at those charges are given the same changes. A still larger cell might move a level by up to as much again, either way. Any other charge takes the change of the nearest one that was repeated.", "As the Fermi level rises through the gap, the defect's charge seems to go from +5 to +3, then +1, then 0, then −1, then −3. (+5/+3) isn't settled, and came out 3.05 eV above the valence-band top and 6.51 eV below the conduction-band bottom. It takes more than one electron at once (negative U), and there the charge +4 lies 1.01 eV higher. (+3/+1) lies 3.70 eV above the valence-band top and 5.87 eV below the conduction-band bottom. It takes more than one electron at once (negative U), and there the charge +2 lies 0.22 eV higher. (+1/0) lies 4.26 eV above the valence-band top and 5.30 eV below the conduction-band bottom. (0/−1) lies 5.60 eV above the valence-band top and 3.97 eV below the conduction-band bottom. (−1/−3) lies 6.67 eV above the valence-band top and 2.89 eV below the conduction-band bottom. It takes more than one electron at once (negative U), and there the charge −2 lies 1.00 eV higher.", "Counting from the valence-band top, the study from r²SCAN's energies, in the same gap, has (+5/+3) at 3.16 eV; (+3/+1) at 3.80 eV; (+1/0) at 4.28 eV; (0/−1) at 5.79 eV; (−1/−3) at 6.81 eV. Not all of that study's levels are settled.", "At a charge of 0, with one unpaired electron and 54% of the atoms' spin on one P, it has 1 O at 1.59 Å and 2 Be at 1.90 Å, and one O atom has moved 1.0 Å away from it. At a charge of +1, it has 2 O at 1.66 to 1.69 Å and 1 Be at 1.86 Å, and one Be atom has moved 1.2 Å away from it. At a charge of +3, it has 3 O at 1.61 to 1.66 Å, and one Be atom has moved 2.7 Å away from it.", "The defect's own relaxation in HSE06 gained 0.01 eV at +5, 0.01 eV at +4, 0.01 eV at +3, 0.02 eV at +2, 0.01 eV at +1, 0.01 eV at 0, 0.00 eV at −1, 0.03 eV at −2 and 0.02 eV at −3.", "At a charge of +1 the defect can capture an electron from the conduction-band bottom, which frees 5.30 eV. The atoms then move, by 8.1 amu^½ Å in mass-weighted distance, and give 3.92 eV to phonons, so the emission peaks at 1.39 eV. Of that relaxation, 0.42 eV is the correction for the cell's size, mostly for the ions' polarisation beyond it. The motion and its forces are only those within the cell. By the forces that set off that motion, the phonons' mean energy is 60 meV, and so the Huang–Rhys factor is 66. That makes the band 1.14 eV wide at half its height in the cold, and 1.26 eV at 300 K. The two states' parabolas cross 0.12 eV up, which is the classical barrier to capture without light. Any error in HSE06's gap passes into these energies. The two charges' structures weren't found in matching places and orientations, and copies that are alike in the crystal can differ in energy in this supercell at its one k-point. So the final state was relaxed again from its copy nearest the initial structure, and ended 0.06 eV higher. The forces lead towards that copy, so the relaxation and distance above are to it. Stiff modes rule the phonons' mean energy, so the Huang–Rhys factor is a lower bound. This hybrid's light, as it's calculated here, wasn't checked against measurement.", "At a charge of +5 the search's last stage found a form 0.4 eV lower in PBEsol. It isn't counted, since it moved atoms too far out for this cell, may have distorted the crystal as a whole, or didn't settle in r²SCAN, so such a state isn't ruled out, and the energy and levels at that charge may be off by as much. At a charge of +5 the correction for the cell's size is 6.2 eV. It takes the charge as a point, and hasn't been tested here at so high a charge, so what rests on that state is less sure than usual.", "HSE06 often makes so wide a gap too narrow, by a few tenths of an eV or, in the widest, by over 2 eV, so levels may lie further from one edge or both than is given, and one just inside the true gap may be missed."], "on DD-RSH-CAM": ["Our DFT code then relaxed the perfect cell and ten of the defect's structures in DD-RSH-CAM, on the same lattice. The perfect cell's atoms hardly moved. The valence-band top and the gap of 11.66 eV are DD-RSH-CAM's by our DFT code for the crystal's own cell, whose atoms were relaxed likewise, but on a k-mesh and with its symmetry kept. That narrowed the gap by 0.01 eV. DD-RSH-CAM's share of exact exchange falls from 100% at short range to 34% at long range, which is the inverse of the crystal's electronic permittivity, and is half way between at 0.3 Å.", "The study in r²SCAN has these doubts. At a charge of +5 a lower form was found that couldn't be counted, so its energy and levels aren't settled. The hybrid started only from its structures, so a level beside a charge of +5 isn't settled here either.", "At each structure's end our DFT code searched for a lower electronic state, with the net spin free. The atoms were held in that search, so it can miss a state that is lower only once they have moved. For the states that count it found none more than 0.03 eV lower.", "With r²SCAN, VASP also relaxed the states that are stable or nearly so in a larger supercell, of 224 atoms whose images lie 12.5 Å apart, and corrected them likewise. That changed their energies by +0.13 eV at +5, +0.17 eV at +4, +0.07 eV at +3, −0.19 eV at +2, −0.13 eV at +1, −0.17 eV at 0, −0.22 eV at −1, −0.52 eV at −2 and −0.53 eV at −3. DD-RSH-CAM wasn't run in that cell, and its energies at those charges are given the same changes. A still larger cell might move a level by up to as much again, either way. Any other charge takes the change of the nearest one that was repeated.", "As the Fermi level rises through the gap, the defect's charge seems to go from +5 to +3, then +1, then 0, then −1, then −3. (+5/+3) isn't settled, and came out 4.69 eV above the valence-band top and 6.98 eV below the conduction-band bottom. It takes more than one electron at once (negative U), and there the charge +4 lies 1.23 eV higher. (+3/+1) lies 5.18 eV above the valence-band top and 6.48 eV below the conduction-band bottom. It takes more than one electron at once (negative U), and there the charge +2 lies 0.17 eV higher. (+1/0) lies 5.63 eV above the valence-band top and 6.03 eV below the conduction-band bottom. (0/−1) lies 7.01 eV above the valence-band top and 4.65 eV below the conduction-band bottom. (−1/−3) lies 8.05 eV above the valence-band top and 3.62 eV below the conduction-band bottom. It takes more than one electron at once (negative U), and there the charge −2 lies 0.95 eV higher.", "Counting from the valence-band top, the study from r²SCAN's energies, in HSE06's gap of 9.6 eV, has (+5/+3) at 3.16 eV; (+3/+1) at 3.80 eV; (+1/0) at 4.28 eV; (0/−1) at 5.79 eV; (−1/−3) at 6.81 eV. That puts (+5/+3) 6.40 eV, (+3/+1) 5.77 eV, (+1/0) 5.29 eV, (0/−1) 3.77 eV and (−1/−3) 2.75 eV below HSE06's conduction-band bottom. Not all of that study's levels are settled.", "At a charge of +1, it has 2 O at 1.64 to 1.67 Å and 1 Be at 1.87 Å, and one Be atom has moved 1.2 Å away from it. At a charge of +3, it has 3 O at 1.59 to 1.63 Å, and one Be atom has moved 2.7 Å away from it.", "The defect's own relaxation in DD-RSH-CAM gained 0.07 eV at +5, 0.08 eV at +4, 0.06 eV at +3, 0.08 eV at +2, 0.04 eV at +1, 0.02 eV at 0, 0.02 eV at −1, 0.14 eV at −2 and 0.06 eV at −3.", "At a charge of +1 the defect can capture an electron from the conduction-band bottom, which frees 6.03 eV. Its luminescence isn't settled, since in one parabola the forces would account for under half of the relaxation within the cell (as where a bond forms or breaks, or more rarely where one k-point sets the two states' unlike orientations apart in energy). The atoms then move, by 8.1 amu^½ Å in mass-weighted distance. Any error in DD-RSH-CAM's gap passes into these energies. The two charges' structures weren't found in matching places and orientations, and copies that are alike in the crystal can differ in energy in this supercell at its one k-point. So the final state was relaxed again from its copy nearest the initial structure, and ended 0.06 eV higher.", "At a charge of +5 the search's last stage found a form 0.4 eV lower in PBEsol. It isn't counted, since it moved atoms too far out for this cell, may have distorted the crystal as a whole, or didn't settle in r²SCAN, so such a state isn't ruled out, and the energy and levels at that charge may be off by as much. At a charge of +5 the correction for the cell's size is 6.1 eV. It takes the charge as a point, and hasn't been tested here at so high a charge, so what rests on that state is less sure than usual.", "In our tests on oxides of Zn, Cd or main-group metals, DD-RSH-CAM's gap was usually wider than the measured one, in nine of them by 0.7 eV on average. So this gap may be too wide, and levels may lie nearer one edge or both than is given."]}, "run_times": ["HSE06 single point, with a search for lower states, in our DFT code, 2 runs (104 to 105 atoms): 123 to 732 s each on 8 vCPUs (AMD EPYC, Intel Xeon).", "HSE06 relaxation, with a search for lower states, in our DFT code, 12 runs (104 to 105 atoms): 61 to 978 s each on 8 vCPUs (AMD EPYC, Intel Xeon).", "HSE06 band edges of the host in our DFT code, 2 runs (4 atoms): 5 to 6 s each on 16 vCPUs (AMD EPYC).", "HSE06 relaxation of the host's own cell in our DFT code (4 atoms): 7 s on 8 vCPUs (AMD EPYC).", "DD-RSH-CAM single point, with a search for lower states, in our DFT code, 2 runs (104 to 105 atoms): 230 to 1,222 s each on 8 vCPUs (AMD EPYC, Intel Xeon).", "DD-RSH-CAM relaxation, with a search for lower states, in our DFT code, 12 runs (104 to 105 atoms): 119 to 3,789 s each on 8 vCPUs (AMD EPYC, Intel Xeon).", "DD-RSH-CAM band edges of the host in our DFT code (4 atoms): 6 s on 16 vCPUs (AMD EPYC).", "DD-RSH-CAM relaxation of the host's own cell in our DFT code (4 atoms): 14 s on 8 vCPUs (AMD EPYC).", "DD-RSH-CAM band edges of the host in our DFT code (4 atoms): 28 s on 8 vCPUs (Intel Xeon).", "HSE06 single point of a reference in our DFT code (4 atoms): 20 s on 8 vCPUs (AMD EPYC).", "r²SCAN single point, with a search for lower states, in our DFT code, 7 runs (104 to 105 atoms): 35 to 107 s each on 8 vCPUs (AMD EPYC, Intel Xeon).", "r²SCAN single point of a reference in our DFT code (4 atoms): 3 s on 8 vCPUs (AMD EPYC).", "G₀W₀ of the host in our DFT code (4 atoms): 12 s on 16 vCPUs (Intel Xeon).", "G₀W₀ of a doped supercell in our DFT code, 5 runs (105 atoms): 32 to 81 s each on 16 vCPUs (AMD EPYC)."]}